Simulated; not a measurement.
{"formula": "RbTeF5", "space_group": "Pnma", "property": "band gap under pressure", "method": {"name": "r²SCAN, from cells of slightly less and more volume with the shape and atoms relaxed, at 0 K", "program": "dft", "known_error": "In our tests of r²SCAN on nine mostly stiff crystals without moments, the gap's dE/d ln V was on average 1.0 eV from the measured one and its dE/dP 7 meV per GPa, though a soft crystal's error per GPa can be many times that."}, "notes": ["The slopes leave out spin–orbit coupling, which can change them.", "The remaining notes are on the crystal's structure and ground state.", "The gap of a halide in r²SCAN is typically 25 to 35% too narrow, by our tests."], "caution": "Some of these results are doubtful; see the notes after them.", "structure": {"cell": {"a": 13.887, "b": 6.28, "c": 11.398}, "sites": [["Rb", "4c", 0.095, 0.25, 0.008], ["Rb", "4c", 0.4023, 0.25, 0.8399], ["Te", "4c", 0.2422, 0.25, 0.5357], ["Te", "4c", 0.4215, 0.25, 0.215], ["F", "4c", 0.0533, 0.25, 0.3295], ["F", "4c", 0.379, 0.25, 0.5128], ["F", "8d", 0.0249, 0.5226, 0.8191], ["F", "8d", 0.0805, 0.535, 0.5882], ["F", "8d", 0.2172, 0.5338, 0.1524], ["F", "8d", 0.2433, 0.5228, 0.9148]], "relaxed_in": "r²SCAN", "starting_structure": "a measured one from the Crystallography Open Database"}, "values": {"gap_slope_with_pressure_meV_per_GPa": -57.2, "gap_slope_with_log_volume_eV": 0.93, "least_direct_gap_slope_with_log_volume_eV": 0.6, "hydrostatic_bulk_modulus_GPa": 16.2}, "ground_state": {"method": "r²SCAN", "program": "dft", "energy_above_hull_meV_per_atom": 0, "band_gap_eV": 5.69, "band_gap_with_spin_orbit_eV": 5.61, "magnetic_order": "none"}, "notes_on_the_results": {"notes": ["With 2% less and more volume (steps of 0.02 in ln V), and the shape and atoms relaxed, the pressure changes by +0.35 and −0.30 GPa, which is a bulk modulus of 16.2 GPa. Each 1% of volume changes a by 0.45%, b by 0.21% and c by 0.34%.", "The r²SCAN gap changes by −19 meV when squeezed and by +18 meV when stretched, so dE/d ln V is 0.93 eV and dE/dP is −57.2 meV per GPa.", "The least direct gap changes by −13 meV when squeezed and by +11 meV when stretched, so its dE/d ln V is 0.60 eV and its dE/dP is −37.1 meV per GPa.", "A slope of under 1 eV in the volume is within the method's error, so even its sign is unsure."]}, "run_times": {"this_property": ["r²SCAN relaxation in a fixed cell, 6 runs (56 atoms, 54 k-points): from 62 s (4 steps) to 2.2 min (6 steps) on 16 vCPUs (Intel Xeon), summing to 8.8 min.", "r²SCAN single point with band energies, 3 runs (56 atoms): from 27 s to 85 s (both of those: 12 k-points, bands at 21 k-points) on 16 vCPUs (Intel Xeon), summing to 2.6 min.", "Together these used 3.1 vCPU-hours."]}}